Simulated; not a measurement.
{"material": "amorphous Zn₅₈In₄₂ oxide", "family": "amorphous oxide semiconductors", "design": {"base": "In", "second": "Zn", "second_percent": 58, "third": null, "third_percent": 0, "fourth": null, "fourth_percent": 0}, "nominal_atomic_percent": {"In": 19.0, "O": 54.75, "Zn": 26.24}, "method": "One cell of this glass, which learned potentials quenched from the melt and DFT then relaxed. One cell's values scatter about the glass's. Springs kept the hot anions from pairing. So fast a quench leaves more disorder than a real glass has, and the composition may really crystallise or unmix. VASP then calculated the cells in r²SCAN+rVV10 at one k-point, without spin. A cell counts as relaxed if no force is over 0.15 eV/Å. A learned potential proposes how the ions follow a strain or a field, and directions in which it slides are pinned. That can leave one cell's modulus a fifth too high. The moduli are Voigt's averages, an upper bound. Neighbours are counted within 1.32 times the cation's usual distance to its three nearest anions, and their means are over the cations. The mean bond length averages each kind of bond's median. The formation energy is from the elements' crystals and molecules, whose runs had their own cutoff and k-meshes, with no correction. The electrons' responses are plain r²SCAN's. ε∞ is from our DFT code, by perturbation theory on a 3×3×3 mesh, with the cells as VASP had relaxed them. The ions' part of κ is VASP's, with Born charges from a finite field at one k-point. The spectrum is VASP's, of independent electrons on a 3×3×3 mesh, with the empty bands raised by HSE06's shift. Tauc's line is fitted where α is 30,000 to 200,000 per cm, and no gap is given where it ends well below the cells' lowest transitions. The index is at 633 nm, from our DFT code's ε∞, with that spectrum's dispersion.", "check_against_measurements": {"summary": "Against measurements on dense films and bulk glasses of oxides and oxynitrides, this method's mean error, and its root-mean-square error in a change, were: density 1% low and 5% (45 cases); Young's modulus 18% low and 21% (29 cases); index 1% high and 3% (34 cases); dielectric constant κ 3% low and 37% (76 cases); Tauc gap 13% low and 23% (31 cases, and 1 with no value). Over amorphous materials of all sorts, they were 1% high and 2% for 50 bond lengths, and 1% high and 13% for 53 coordination numbers. No formation energy or thermal conductivity was compared. Those cases had ε∞ from VASP's finite field at one k-point, so the index and κ with our DFT code's ε∞ haven't been compared with measurements.", "properties": {"density": {"bar": "met", "least_change_taken_as_resolved": "12%"}, "Young's modulus": {"bar": "missed, with an error in a change of 21% (23% among films), against a bar of 11% and 64% for predicting no change", "least_change_taken_as_resolved": "26%"}, "refractive index": {"bar": "missed, with an error in a change of 4.1% among films, against a bar of 3.5% and 19% for predicting no change", "least_change_taken_as_resolved": "7%"}, "dielectric constant κ": {"bar": "missed, with an error in a change of 37% (45% among films), against a bar of 15% and 90% for predicting no change", "least_change_taken_as_resolved": "57%"}, "mean bond length": {"bar": "missed, with an error in a change of 2.7% among films, against a bar of 2% and 22% for predicting no change", "least_change_taken_as_resolved": "4%"}, "mean coordination number": {"bar": "missed, with an error in a change of 13% (15% among films), against a bar of 10% and 69% for predicting no change", "least_change_taken_as_resolved": "17%"}}}, "atoms_in_the_cell": {"In": 20, "O": 57, "Zn": 27}, "density_g_per_cm3": 6.303, "youngs_modulus_gpa": 105.864, "mean_coordination": 4.617, "mean_bond_length_angstrom": 2.057, "formation_energy_ev_per_atom": -1.647, "static_dielectric_constant": 15.885, "refractive_index": 2.261, "bulk_modulus_gpa": 122.171, "shear_modulus_gpa": 39.048, "electronic_dielectric_constant": 4.617, "hse06_gap_between_levels_at_gamma_ev": 1.938, "failures": [], "structure_from_the_learned_potential": {"cubic_cell_side_angstrom": 10.972, "positions_angstrom": {"In": [[10.674, 9.969, 6.061], [9.533, 1.09, 9.237], [1.52, 7.178, 5.626], [1.348, 2.131, 6.808], [5.817, 0.395, 4.343], [8.148, 1.08, 6.34], [5.754, 8.278, 10.163], [7.246, 3.831, 4.048], [4.095, 5.097, 5.78], [7.054, 3.388, 8.081], [10.857, 1.652, 3.853], [8.988, 10.111, 2.884], [10.853, 4.118, 9.67], [1.469, 9.692, 8.689], [0.073, 7.084, 0.137], [7.182, 1.26, 0.956], [7.971, 4.072, 0.476], [7.162, 6.898, 2.325], [4.803, 4.072, 1.891], [9.815, 4.351, 6.354]], "O": [[7.434, 7.861, 0.335], [4.269, 10.856, 3.034], [6.441, 9.738, 5.457], [1.658, 0.654, 4.233], [7.025, 10.727, 2.452], [5.419, 6.837, 6.169], [6.305, 1.351, 7.564], [5.084, 4.097, 7.5], [3.138, 2.869, 2.756], [2.886, 3.229, 6.017], [9.513, 0.133, 4.702], [6.422, 5.296, 1.212], [3.205, 8.756, 5.136], [9.672, 7.904, 9.682], [6.852, 2.798, 10.139], [8.521, 7.554, 6.622], [0.197, 3.574, 2.908], [1.348, 3.093, 0.163], [0.674, 2.412, 8.675], [3.511, 9.581, 8.021], [10.656, 2.61, 5.666], [10.298, 9.153, 1.327], [0.198, 10.899, 9.813], [4.406, 6.972, 9.336], [5.27, 4.416, 4.012], [0.365, 6.442, 2.086], [10.664, 5.872, 5.145], [10.232, 0.839, 2.026], [8.362, 5.517, 3.482], [8.92, 2.474, 7.754], [0.126, 8.534, 4.58], [9.562, 2.718, 10.669], [7.884, 2.858, 2.161], [1.748, 8.3, 10.24], [7.162, 1.879, 4.756], [6.194, 9.23, 8.394], [9.082, 10.522, 7.426], [7.054, 5.561, 8.793], [3.782, 1.4, 8.951], [10.176, 5.318, 8.094], [8.212, 0.057, 10.568], [4.254, 4.134, 10.578], [2.663, 5.908, 4.35], [4.748, 9.647, 0.287], [9.493, 5.428, 0.026], [4.208, 0.906, 5.679], [7.737, 4.426, 6.14], [5.309, 7.818, 2.96], [1.27, 5.67, 10.055], [2.254, 0.279, 0.578], [2.366, 8.648, 2.294], [0.529, 8.369, 7.278], [1.337, 0.037, 6.932], [2.8, 6.459, 7.148], [8.38, 8.215, 3.401], [3.191, 5.465, 1.768], [5.189, 1.968, 1.159]], "Zn": [[2.443, 6.763, 9.035], [9.269, 7.258, 4.794], [0.495, 8.229, 2.729], [8.26, 6.517, 9.925], [3.435, 7.053, 2.829], [0.371, 10.758, 0.792], [4.894, 2.359, 10.207], [5.098, 5.181, 9.226], [5.249, 8.313, 4.877], [8.836, 9.266, 10.794], [10.246, 5.282, 3.154], [10.77, 2.635, 1.22], [5.43, 9.579, 2.062], [2.869, 9.334, 0.512], [1.977, 4.507, 3.04], [5.116, 10.877, 8.405], [4.344, 7.859, 7.481], [3.152, 10.363, 6.251], [3.475, 1.204, 1.738], [7.111, 6.178, 6.859], [3.138, 2.013, 4.44], [4.446, 2.247, 7.159], [7.527, 9.209, 7.012], [2.6, 10.003, 3.675], [2.496, 4.643, 0.175], [10.036, 7.236, 7.87], [1.986, 1.598, 9.994]]}}, "structure_relaxed_by_dft": {"cubic_cell_side_angstrom": 10.943, "positions_angstrom": {"In": [[10.648, 9.942, 6.049], [9.513, 1.087, 9.2], [1.519, 7.16, 5.607], [1.345, 2.131, 6.795], [5.799, 0.398, 4.324], [8.11, 1.052, 6.324], [5.741, 8.22, 10.142], [7.223, 3.825, 4.038], [4.076, 5.082, 5.766], [7.036, 3.379, 8.053], [10.83, 1.638, 3.84], [8.968, 10.084, 2.876], [10.822, 4.113, 9.654], [1.473, 9.678, 8.673], [0.074, 7.083, 0.155], [7.17, 1.262, 0.954], [7.939, 4.077, 0.465], [7.152, 6.89, 2.311], [4.779, 4.06, 1.886], [9.787, 4.334, 6.338]], "O": [[7.426, 7.84, 0.341], [4.26, 10.824, 3.02], [6.448, 9.731, 5.449], [1.656, 0.65, 4.224], [7.01, 10.706, 2.452], [5.401, 6.817, 6.143], [6.289, 1.326, 7.564], [5.073, 4.086, 7.48], [3.112, 2.87, 2.737], [2.872, 3.236, 5.999], [9.482, 0.136, 4.698], [6.394, 5.285, 1.222], [3.198, 8.732, 5.124], [9.659, 7.892, 9.647], [6.823, 2.805, 10.101], [8.509, 7.527, 6.603], [0.176, 3.552, 2.902], [1.337, 3.089, 0.169], [0.655, 2.413, 8.65], [3.508, 9.558, 8.005], [10.634, 2.603, 5.645], [10.282, 9.09, 1.317], [0.19, 10.869, 9.789], [4.378, 6.942, 9.315], [5.241, 4.39, 4.012], [0.396, 6.39, 2.092], [10.654, 5.852, 5.142], [10.196, 0.809, 2.017], [8.333, 5.517, 3.491], [8.895, 2.464, 7.716], [0.128, 8.519, 4.57], [9.516, 2.715, 10.63], [7.872, 2.863, 2.16], [1.741, 8.282, 10.216], [7.135, 1.881, 4.747], [6.175, 9.16, 8.371], [9.067, 10.485, 7.423], [7.029, 5.552, 8.781], [3.751, 1.392, 8.918], [10.108, 5.297, 8.09], [8.184, 0.066, 10.53], [4.228, 4.108, 10.556], [2.657, 5.899, 4.334], [4.756, 9.632, 0.26], [9.469, 5.433, 0.049], [4.198, 0.913, 5.664], [7.709, 4.412, 6.122], [5.309, 7.802, 2.949], [1.251, 5.668, 10.025], [2.25, 0.27, 0.572], [2.363, 8.629, 2.28], [0.554, 8.347, 7.256], [1.331, 0.043, 6.921], [2.79, 6.419, 7.122], [8.364, 8.199, 3.384], [3.195, 5.472, 1.754], [5.184, 1.96, 1.163]], "Zn": [[2.422, 6.749, 8.998], [9.237, 7.225, 4.778], [0.504, 8.189, 2.733], [8.258, 6.509, 9.875], [3.439, 7.045, 2.824], [0.38, 10.702, 0.79], [4.874, 2.338, 10.173], [5.075, 5.153, 9.214], [5.247, 8.299, 4.865], [8.814, 9.251, 10.75], [10.207, 5.261, 3.148], [10.721, 2.623, 1.213], [5.429, 9.558, 2.04], [2.883, 9.302, 0.5], [1.945, 4.525, 3.017], [5.113, 10.828, 8.373], [4.335, 7.839, 7.464], [3.138, 10.342, 6.232], [3.457, 1.204, 1.731], [7.084, 6.166, 6.842], [3.137, 2.025, 4.423], [4.428, 2.242, 7.144], [7.52, 9.171, 7.012], [2.588, 9.981, 3.655], [2.479, 4.65, 0.176], [10.034, 7.216, 7.842], [1.98, 1.604, 9.969]]}}, "run_times": ["r²SCAN response to a field in our DFT code, 4 runs (97 to 104 atoms): 32 to 43 s each on one H100."]}